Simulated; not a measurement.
{"formula": "CsPdNpTe3", "space_group": "P2_1/m", "property": "electric field gradients and quadrupole couplings", "method": {"name": "r²SCAN+rVV10", "program": "our DFT code", "known_error": "In our tests on 74 crystals, none a known magnet or with a U, 83 quadrupole couplings lay typically 10% from the measured ones, but small ones can be far off, and in four salts with nearly degenerate d orbitals Fe's Mössbauer splittings were mostly 1.6 to 3 times too large."}, "notes": ["The gradients are for atoms at rest. Vzz is the tensor's principal value of largest size. A coupling is the size of eQVzz/h, for the isotope's tabulated quadrupole moment Q (Stone, IAEA, INDC(NDS)-0833, 2021). A site's number counts its element's sites in the structure's order.", "Spin–orbit coupling is left out, which can move the gradients at and beside Np and Te. In our tests it moved some heavy elements' by next to nothing, and Bi's in Bi₂Se₃ by over half.", "The gradient at Pd is what is left of large parts that cancel. In our repeats of gradients over 0.3 × 10²¹ V/m² that passed our other checks, our DFT code's and VASP's sizes differed by over a quarter at 3 of 36 sites of Pd and 12 of 55 of Pt.", "The gradients are those of the magnetic state, whose order, uneven filling of the orbitals or slight distortion can give a site a gradient or an asymmetry that the structure's symmetry forbids. Where it makes a site's atoms differ, the largest is given. An NQR line leaves out the hyperfine field of that order, which would split it.", "The remaining notes are on the crystal's structure and ground state.", "A partly filled 5f shell has several states in r²SCAN, and a calculation can end in one that is up to 0.1 eV per atom above the lowest, with another gap and another ranking of the magnetic orders. In our tests, r²SCAN's volumes for metals with moments on uranium, plutonium or americium ran from 6% too small to 15% too large.", "The ground state's moments on neptunium are the spins alone, without the orbital moments that spin–orbit coupling brings. The real moments on neptunium, and their order, may be quite different, and in many such metals they vanish.", "DFT can miss strong correlation in the 5f bands of neptunium, so the real states at the Fermi level may be quite different.", "r²SCAN+rVV10 can give a metal moments that are too large, or that the real one lacks, and can choose the wrong order."], "caution": "Some of these results are doubtful; see the notes after them.", "structure": {"cell": {"a": 10.166, "b": 4.402, "c": 10.667, "beta": 114.11}, "sites": [["Cs", "2e", 0.2219, 0.25, 0.2554], ["Pd", "2e", 0.0883, 0.25, 0.5988], ["Np", "2e", 0.6884, 0.25, 0.1483], ["Te", "2e", 0.1112, 0.25, 0.8672], ["Te", "2e", 0.5212, 0.25, 0.8327], ["Te", "2e", 0.8053, 0.25, 0.4632]], "relaxed_in": "r²SCAN+rVV10", "starting_structure": "a calculated one from the Alexandria database"}, "values": {"sites": {"Cs": {"Vzz_1e21_V_per_m2": -4.63, "asymmetry": 0.51, "Vzz_axis": "at 57° to its shortest bond (to Te)", "isotope": "133Cs", "quadrupole_coupling_size_MHz": 0.384, "highest_NQR_line_MHz": 0.08}, "Pd": {"Vzz_1e21_V_per_m2": -10.6, "asymmetry": 0.9, "isotope": "105Pd", "quadrupole_coupling_size_MHz": 169, "highest_NQR_line_MHz": 45.4}, "Np": {"Vzz_1e21_V_per_m2": null}, "Te1": {"Vzz_1e21_V_per_m2": 16.2, "asymmetry": 0.26}, "Te2": {"Vzz_1e21_V_per_m2": -4.75, "asymmetry": 0.94}, "Te3": {"Vzz_1e21_V_per_m2": -31.7, "asymmetry": 0.0}}}, "ground_state": {"method": "r²SCAN+rVV10", "program": "our DFT code", "energy_above_hull_meV_per_atom": 80, "magnetic_order": "antiferromagnetic"}, "notes_on_the_results": {"notes": ["In 10²¹ V/m², Vzz comes out as +5.29 (asymmetry 0.25) at Np. That isn't given as a value, since the f shell may be partly filled, and this calculation can't be relied on for which of its orbitals are filled.", "At Pd, Te1, Te2 and Te3, a coarser mesh of k-points may change the gradient by up to a quarter, or by 0.04 × 10²¹ V/m² where it is small.", "Where the asymmetry is near 1, Vzz's sign and axis say little.", "The remaining notes are on the crystal's structure and ground state.", "Against the structure on which the magnetic orders were first compared, the lowest one's relaxation strains the crystal by up to 1.3% and shifts atoms by up to 0.06 Å."]}, "run_times": {"this_property": ["Our DFT code, r²SCAN+rVV10 single point with electric field gradients, with its SCF unconverged, 2 runs (24 atoms, spin-polarised): 14 min (120 k-points) and 28 min (240 k-points) on 16 vCPUs (Intel Xeon).", "Our DFT code, r²SCAN+rVV10 single point with electric field gradients (24 atoms, 240 k-points, spin-polarised): 15 min on 16 vCPUs (Intel Xeon).", "Our DFT code, r²SCAN+rVV10 single point with electric field gradients (24 atoms, 120 k-points, spin-polarised): 13 min on 32 vCPUs (Intel Xeon).", "Together these used 22 vCPU-hours."]}}